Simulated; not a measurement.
{"formula": "Ba2CaTe3", "space_group": "P-3m1", "property": "electric field gradients and quadrupole couplings", "method": {"name": "r²SCAN+rVV10", "program": "dft", "known_error": "In our tests on 74 crystals, 83 quadrupole couplings of various elements lay typically 10% from the measured ones, and within 25% four times in five, though small ones can be far off."}, "notes": ["The gradients are for atoms at rest. Vzz is the tensor's principal value of largest size. A coupling is the size of eQVzz/h, for the isotope's tabulated quadrupole moment Q (Stone, IAEA, INDC(NDS)-0833, 2021). A site's number counts its element's sites in the structure's order.", "Spin–orbit coupling is left out, which can move the gradients at and beside Te. In our tests it moved some heavy elements' by next to nothing, and Bi's in Bi₂Se₃ by over half.", "The remaining notes are on the crystal's structure and ground state.", "The gap in r²SCAN+rVV10 is typically 20 to 30% too narrow, by our tests.", "With spin–orbit coupling a gap in r²SCAN+rVV10 is usually too narrow, so it needn't be nearer the real one than the gap without."], "structure": {"cell": {"a": 4.797, "c": 11.804}, "sites": [["Ba", "2d", "1/3", "2/3", 0.3227], ["Ca", "1a", 0, 0, 0], ["Te", "1b", 0, 0, 0.5], ["Te", "2d", "1/3", "2/3", 0.8551]], "relaxed_in": "r²SCAN+rVV10", "starting_structure": "a calculated one from the Open Quantum Materials Database"}, "values": {"sites": {"Ba": {"Vzz_1e21_V_per_m2": -1.4, "asymmetry": 0.0, "Vzz_axis": "along c", "isotope": "137Ba", "quadrupole_coupling_size_MHz": 8.0, "highest_NQR_line_MHz": 4.0}, "Ca": {"Vzz_1e21_V_per_m2": 0.5, "asymmetry": 0.0, "isotope": "43Ca", "quadrupole_coupling_size_MHz": 0.496, "highest_NQR_line_MHz": 0.106}, "Te1": {"Vzz_1e21_V_per_m2": 2.48, "asymmetry": 0.0}, "Te2": {"Vzz_1e21_V_per_m2": -2.39, "asymmetry": 0.0}}}, "ground_state": {"method": "r²SCAN+rVV10", "program": "dft", "energy_above_hull_meV_per_atom": 24, "magnetic_order": "none"}, "run_times": {"this_property": ["r²SCAN+rVV10 single point with electric field gradients (6 atoms, 243 k-points): 13 s on 4 vCPUs (AMD EPYC)."]}}